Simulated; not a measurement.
{"material": "ErS on AlN(0001)", "family": "contacts to nitride semiconductors", "design": {"semiconductor": "AlN", "face": "(0001)", "contact": "ErS"}, "name": "ErS on AlN(0001)", "semiconductor": "AlN", "semiconductor_face": "(0001)", "contact": "ErS", "contact_structure": "relaxed from COD 1527342", "contact_space_group": "Fm-3m", "spin": "none, so any magnetic order is left out", "terminating_element": null, "segregated_element": null, "method": "Periodic cells of alternating semiconductor and contact, each with two interfaces and its own orientation of the contact, which takes the strain. The learned potential PET-MAD chose each cell's endings and arrangement. Our DFT code then relaxed all but the semiconductor's middle in r²SCAN (PAW, 480 eV). A barrier joins r²SCAN's Fermi level to the bulk's HSE06 band edges through the electrostatic potential in that middle, with spin–orbit coupling in the valence edge. It is the named face's, and the interface energy is the mean of that face's and the opposite one's. The interface energy is against the bulk semiconductor and the strained contact, whose strain energy is the learned potential's, at the chemical potentials given, which are in the middle of any range that is left free, and against the pure element for any added atoms. That with no reservoir has each cell at the potentials that favour it least, of those that the two crystals allow. A relaxation has settled once its forces are under 0.12 eV/Å and the next step promises under 0.03 eV, or once they are under 0.35 eV/Å and two steps have gained under 0.03 eV.", "check_against_measurements": {"summary": "This method failed its comparison with measurements on such contacts. Against published electron barriers of 13 contacts on GaN and AlN, it was 1.16 eV off (root mean square), though studies of n-type and p-type layers differ by more than that among themselves. Within one study, the difference between two contacts was 1.00 eV off, which is worse than the 0.42 eV of predicting none. AlGaN₂, BN, most compounds and interface energies are unchecked. That comparison came before the search was made to favour stoichiometric faces, and a rerun of most of its cases was still worse than predicting none. The calculated gaps of GaN and AlN are 3.15 and 5.61 eV, against a measured 3.43 (Liu et al., MRS Proceedings) and 6.02 (Physical Review B 82, 075208, 2010). So these values are this method's, and aren't known to be a real contact's.", "properties": {}}, "known_limit": "Where our DFT code holds a lanthanide's 4f shell in the core, it uses pslibrary's PAW files with an added f projector. That projector was set by agreement with VASP, so a repeat in VASP isn't wholly independent.", "notes": ["on this polar face the barrier is rough, as the potential's slope in the semiconductor's middle is followed in a straight line to the face", "the 4f electrons of Er are held in the core, as for a trivalent atom", "every interface is clean and at 0 K; the search lets the outer 3 to 4 Å of each crystal mix, which for a reactive metal can take up most or all of the contact, as that may be only 11 Å thick", "the search is short and can miss the lowest arrangement, and the barriers have no image lowering or band bending", "the k-mesh is shifted to leave out the zone's centre, so states at a band's very edge aren't sampled; a negative barrier means that the Fermi level lies in the band, and its size is rough", "VASP supplied the band edges' small steps from the k-mesh to the true extrema, and the spin–orbit shift", "the learned potential was given Y in place of Er", "in choosing the cells, any more or less N than a stoichiometric face has was priced at whichever end of the semiconductor's range of chemical potentials favours it least", "the search could add or remove outer atoms, so the element that meets the contact needn't be the one that usually ends this face"], "electron_barrier_eV": 1.62, "hole_barrier_eV": 3.99, "hse06_band_gap_eV": 5.61, "interface_energy_J_per_m2": 0.77, "interface_energy_with_no_reservoir_J_per_m2": 2.01, "values_are": "means over the cells", "cells_without_a_result": 0, "barrier_standard_error_eV": 0.19, "barrier_standard_error_is": "from the 0.27 eV by which such a contact's cells usually scatter", "chemical_potentials_against_the_elements_eV": {"Al": -1.63, "N": -1.63, "Er": -2.24, "S": -2.24}, "cells": [{"contact_face": "(100)", "contact_strains_percent": [2.8, -1.1], "area_angstrom2": 75.2, "formula": "Al81Er20N81S25", "electron_barrier_eV": 1.66, "hole_barrier_eV": 3.95, "interface_energy_J_per_m2": 1.04, "rough_electron_barrier_at_the_opposite_face_eV": 2.34, "k_mesh": [6, 2, 1], "largest_force_eV_per_angstrom": 0.178, "relaxation_settled": true, "thickest_mixed_layer_angstrom": 0.0, "contact_atoms": 45, "contact_atoms_over_3.6_angstrom_from_the_semiconductors": 30, "structure_from_the_learned_potential": {"lattice_angstrom": [[0.0, 5.38, 0.0], [-13.977, -2.69, 0.0], [1.773, 1.892, 36.465]], "species": ["S", "S", "S", "S", "S", "Er", "Er", "Er", "Er", "Er", "S", "S", "S", "S", "S", "Er", "Er", "Er", "Er", "Er", "N", "N", "N", "N", "N", "N", "N", "N", "N", "Al", "Al", "Al", "Al", "Al", "Al", "Al", "Al", "Al", "N", "N", "N", "N", "N", "N", "N", "N", "N", "Al", "Al", "Al", "Al", "Al", "Al", "Al", "Al", "Al", "N", "N", "N", "N", "N", "N", "N", "N", "N", "Al", "Al", "Al", "Al", "Al", "Al", "Al", "Al", "Al", "N", "N", "N", "N", "N", "N", "N", "N", "N", "Al", "Al", "Al", "Al", "Al", "Al", "Al", "Al", "Al", "N", "N", "N", "N", "N", "N", "N", "N", "N", "Al", "Al", "Al", "Al", "Al", "Al", "Al", "Al", "Al", "N", "N", "N", "N", "N", "N", "N", "N", "N", "Al", "Al", "Al", "Al", "Al", "Al", "Al", "Al", "Al", "N", "N", "N", "N", "N", "N", "N", "N", "N", "Al", "Al", "Al", "Al", "Al", "Al", "Al", "Al", "Al", "N", "N", "N", "N", "N", "N", "N", "N", "N", "Al", "Al", "Al", "Al", "Al", "Al", "Al", "Al", "Al", "N", "N", "N", "N", "N", "N", "N", "N", "N", "Al", "Al", "Al", "Al", "Al", "Al", "Al", "Al", "Al", "S", "S", "S", "S", "S", "Er", "Er", "Er", "Er", "Er", "S", "S", "S", "S", "S", "Er", "Er", "Er", "Er", "Er", "S", "S", "S", "S", "S"], "cartesian_positions_angstrom": [[-7.509, 1.147, -15.831], [-1.917, 1.148, -15.859], [-13.107, 1.152, -15.816], [-10.299, -1.536, -15.779], [-4.71, 3.844, -15.828], [-7.503, 3.836, -15.918], [-1.919, 3.838, -15.936], [-13.103, -1.538, -15.898], [-10.304, 1.152, -15.891], [-4.713, 1.153, -15.899], [-7.494, 3.79, -13.194], [-1.939, 3.798, -13.205], [-13.062, -1.541, -13.177], [-10.35, 1.156, -13.174], [-4.708, 1.17, -13.184], [-4.721, 3.849, -12.309], [-10.23, -1.547, -12.26], [-13.185, 1.131, -12.232], [-1.848, 1.066, -12.111], [-7.564, 1.052, -12.092], [-9.291, -0.066, -10.407], [-0.029, 5.3, -10.397], [-6.217, 0.005, -10.374], [-3.106, 0.022, -10.36], [-1.542, 2.562, -10.326], [-7.773, 2.555, -10.311], [-12.418, 0.091, -10.295], [-10.881, 2.79, -10.288], [-4.658, 2.803, -10.259], [-7.754, -0.992, -9.729], [-1.57, 4.393, -9.726], [-13.938, -0.944, -9.698], [-9.364, 1.757, -9.69], [-6.163, 1.809, -9.64], [-3.152, 1.82, -9.632], [-12.401, 1.87, -9.602], [-10.89, -0.814, -9.599], [-4.658, -0.803, -9.582], [-7.761, -0.913, -7.818], [-1.559, 4.465, -7.816], [-13.961, -0.913, -7.8], [-9.335, 1.778, -7.796], [-6.2, 1.788, -7.767], [-3.115, 1.792, -7.763], [-12.424, 1.81, -7.746], [-10.869, -0.878, -7.745], [-4.659, -0.875, -7.733], [-7.772, 2.68, -7.192], [-1.543, 2.68, -7.188], [-0.018, -0.005, -7.171], [-9.3, -0.004, -7.168], [-6.229, -0.002, -7.158], [-3.09, -0.001, -7.157], [-12.433, 0.005, -7.156], [-10.863, 2.696, -7.155], [-4.66, 2.696, -7.149], [-12.428, -0.0, -5.274], [-9.311, -0.002, -5.281], [-10.868, 2.69, -5.273], [-6.219, -0.002, -5.274], [-7.768, 2.688, -5.294], [-3.1, -0.002, -5.274], [-4.659, 2.689, -5.27], [-0.007, -0.002, -5.282], [-1.55, 2.688, -5.292], [-0.003, 1.791, -4.676], [-10.869, -0.895, -4.677], [-12.426, 1.795, -4.678], [-7.766, -0.902, -4.674], [-9.315, 1.792, -4.676], [-4.659, 4.485, -4.676], [-6.216, 1.793, -4.677], [-1.552, 4.478, -4.674], [-3.102, 1.793, -4.677], [0.0, 1.793, -2.781], [-10.871, -0.897, -2.781], [-12.424, 1.793, -2.781], [-7.765, -0.897, -2.781], [-9.318, 1.793, -2.781], [-4.659, 4.483, -2.781], [-6.212, 1.793, -2.781], [-1.553, 4.483, -2.781], [-3.106, 1.793, -2.781], [-12.424, 0.0, -2.193], [-9.318, 0.0, -2.193], [-10.871, 2.69, -2.193], [-6.212, 0.0, -2.193], [-7.765, 2.69, -2.193], [-3.106, 0.0, -2.193], [-4.659, 2.69, -2.193], [0.0, 0.0, -2.193], [-1.553, 2.69, -2.193], [-12.424, 0.0, -0.294], [-9.318, 0.0, -0.294], [-10.871, 2.69, -0.294], [-6.212, 0.0, -0.294], [-7.765, 2.69, -0.294], [-3.106, 0.0, -0.294], [-4.659, 2.69, -0.294], [0.0, 0.0, -0.294], [-1.553, 2.69, -0.294], [0.0, 1.793, 0.294], [-10.871, -0.897, 0.294], [-12.424, 1.793, 0.294], [-7.765, -0.897, 0.294], [-9.318, 1.793, 0.294], [-4.659, 4.483, 0.294], [-6.212, 1.793, 0.294], [-1.553, 4.483, 0.294], [-3.106, 1.793, 0.294], [0.0, 1.793, 2.193], [-10.871, -0.897, 2.193], [-12.424, 1.793, 2.193], [-7.765, -0.897, 2.193], [-9.318, 1.793, 2.193], [-4.659, 4.483, 2.193], [-6.212, 1.793, 2.193], [-1.553, 4.483, 2.193], [-3.106, 1.793, 2.193], [-12.424, 0.0, 2.781], [-9.318, 0.0, 2.781], [-10.871, 2.69, 2.781], [-6.212, 0.0, 2.781], [-7.765, 2.69, 2.781], [-3.106, 0.0, 2.781], [-4.659, 2.69, 2.781], [0.0, 0.0, 2.781], [-1.553, 2.69, 2.781], [-12.421, 0.008, 4.719], [-9.308, 0.001, 4.69], [-10.864, 2.683, 4.718], [-6.218, -0.005, 4.716], [-7.773, 2.693, 4.69], [-3.11, -0.004, 4.71], [-4.662, 2.699, 4.718], [0.003, -0.004, 4.709], [-1.553, 2.689, 4.674], [-0.012, 1.798, 5.23], [-10.851, -0.892, 5.234], [-12.419, 1.803, 5.262], [-7.778, -0.907, 5.268], [-9.301, 1.781, 5.266], [-4.667, 4.495, 5.263], [-6.232, 1.799, 5.236], [-1.553, 4.468, 5.238], [-3.095, 1.799, 5.23], [-10.842, -0.887, 7.147], [-0.027, 1.803, 7.146], [-6.237, 1.805, 7.148], [-3.077, 1.804, 7.144], [-1.551, 4.454, 7.164], [-4.669, -0.87, 7.269], [-9.283, 1.768, 7.208], [-7.793, -0.918, 7.212], [-12.417, 1.816, 7.27], [-12.42, -0.048, 7.626], [-4.66, 2.647, 7.627], [-10.796, 2.721, 7.679], [-0.054, 0.032, 7.679], [-3.054, 0.03, 7.672], [-6.284, 0.04, 7.694], [-1.553, 2.683, 7.771], [-9.323, -0.013, 7.799], [-7.755, 2.68, 7.801], [-12.426, -0.007, 9.529], [-4.641, 2.69, 9.526], [-10.841, 2.706, 9.618], [-3.069, 0.005, 9.614], [-0.028, 0.015, 9.63], [-6.233, 0.041, 9.644], [-7.73, 2.642, 9.779], [-9.352, -0.057, 9.783], [-1.554, 2.638, 9.773], [-12.42, 1.801, 9.637], [-4.659, -0.884, 9.647], [-3.178, 1.761, 10.237], [-1.549, 4.469, 10.243], [-10.974, -0.926, 10.241], [-13.902, -0.902, 10.252], [-9.34, 1.766, 10.298], [-7.732, -0.915, 10.313], [-6.099, 1.805, 10.27], [-4.494, 1.623, 12.226], [-12.61, -1.101, 12.23], [-7.205, -1.029, 12.498], [-9.82, 1.763, 12.494], [-1.559, 4.478, 12.47], [-11.3, 0.366, 14.274], [-5.773, 0.33, 14.339], [-0.117, 0.353, 14.365], [-2.979, 3.044, 14.295], [-8.532, 3.047, 14.473], [-0.117, 3.03, 15.077], [-5.706, 3.024, 15.122], [-2.981, 0.367, 15.109], [-11.345, 3.056, 15.131], [-8.549, 0.353, 15.212], [-0.142, 3.038, 17.838], [-11.33, 3.043, 17.877], [-5.732, 3.038, 17.872], [-2.949, 0.354, 17.856], [-8.536, 0.351, 17.919], [-11.329, 0.354, 17.736], [-8.533, 3.042, 17.732], [-2.939, 3.045, 17.707], [-0.152, 0.348, 17.682], [-5.743, 0.348, 17.718]]}, "structure_relaxed_in_r2scan": {"lattice_angstrom": [[0.0, 5.38, 0.0], [-13.977, -2.69, 0.0], [2.4, 1.655, 35.955]], "species": ["S", "S", "S", "S", "S", "Er", "Er", "Er", "Er", "Er", "S", "S", "S", "S", "S", "Er", "Er", "Er", "Er", "Er", "N", "N", "N", "N", "N", "N", "N", "N", "N", "Al", "Al", "Al", "Al", "Al", "Al", "Al", "Al", "Al", "N", "N", "N", "N", "N", "N", "N", "N", "N", "Al", "Al", "Al", "Al", "Al", "Al", "Al", "Al", "Al", "N", "N", "N", "N", "N", "N", "N", "N", "N", "Al", "Al", "Al", "Al", "Al", "Al", "Al", "Al", "Al", "N", "N", "N", "N", "N", "N", "N", "N", "N", "Al", "Al", "Al", "Al", "Al", "Al", "Al", "Al", "Al", "N", "N", "N", "N", "N", "N", "N", "N", "N", "Al", "Al", "Al", "Al", "Al", "Al", "Al", "Al", "Al", "N", "N", "N", "N", "N", "N", "N", "N", "N", "Al", "Al", "Al", "Al", "Al", "Al", "Al", "Al", "Al", "N", "N", "N", "N", "N", "N", "N", "N", "N", "Al", "Al", "Al", "Al", "Al", "Al", "Al", "Al", "Al", "N", "N", "N", "N", "N", "N", "N", "N", "N", "Al", "Al", "Al", "Al", "Al", "Al", "Al", "Al", "Al", "N", "N", "N", "N", "N", "N", "N", "N", "N", "Al", "Al", "Al", "Al", "Al", "Al", "Al", "Al", "Al", "S", "S", "S", "S", "S", "Er", "Er", "Er", "Er", "Er", "S", "S", "S", "S", "S", "Er", "Er", "Er", "Er", "Er", "S", "S", "S", "S", "S"], "cartesian_positions_angstrom": [[-7.509, 1.139, -15.556], [-1.912, 1.159, -15.546], [-13.097, 1.156, -15.528], [-10.292, -1.525, -15.51], [-4.708, 3.847, -15.554], [-7.523, 3.825, -15.762], [-1.915, 3.848, -15.748], [-13.097, -1.532, -15.74], [-10.272, 1.168, -15.747], [-4.703, 1.164, -15.737], [-7.489, 3.777, -13.059], [-1.927, 3.792, -13.056], [-13.064, -1.534, -13.041], [-10.334, 1.161, -13.048], [-4.706, 1.151, -13.043], [-4.721, 3.8, -12.325], [-10.243, -1.558, -12.266], [-13.151, 1.13, -12.234], [-1.847, 1.06, -12.084], [-7.559, 1.044, -12.065], [-9.289, -0.064, -10.358], [-0.027, 5.302, -10.349], [-6.227, 0.013, -10.318], [-3.093, 0.03, -10.304], [-1.546, 2.556, -10.268], [-7.77, 2.55, -10.256], [-12.422, 0.1, -10.26], [-10.873, 2.796, -10.256], [-4.659, 2.809, -10.234], [-7.754, -0.994, -9.725], [-1.568, 4.392, -9.723], [-13.935, -0.941, -9.698], [-9.363, 1.759, -9.69], [-6.161, 1.81, -9.635], [-3.154, 1.821, -9.626], [-12.401, 1.874, -9.604], [-10.887, -0.811, -9.605], [-4.657, -0.8, -9.595], [-7.762, -0.914, -7.789], [-1.557, 4.466, -7.787], [-13.958, -0.913, -7.775], [-9.337, 1.778, -7.771], [-6.198, 1.791, -7.741], [-3.118, 1.795, -7.736], [-12.423, 1.813, -7.728], [-10.87, -0.875, -7.728], [-4.659, -0.874, -7.72], [-7.772, 2.678, -7.198], [-1.543, 2.68, -7.194], [-0.016, -0.004, -7.175], [-9.302, -0.004, -7.173], [-6.227, -0.002, -7.165], [-3.091, -0.0, -7.165], [-12.431, 0.008, -7.164], [-10.864, 2.699, -7.162], [-4.659, 2.7, -7.153], [-12.426, 0.002, -5.264], [-9.312, -0.001, -5.269], [-10.868, 2.693, -5.263], [-6.218, -0.001, -5.264], [-7.768, 2.688, -5.282], [-3.1, -0.001, -5.264], [-4.659, 2.693, -5.258], [-0.006, -0.001, -5.27], [-1.549, 2.688, -5.28], [-0.002, 1.792, -4.684], [-10.869, -0.893, -4.684], [-12.425, 1.796, -4.685], [-7.766, -0.902, -4.682], [-9.315, 1.792, -4.684], [-4.659, 4.487, -4.683], [-6.216, 1.794, -4.685], [-1.552, 4.478, -4.682], [-3.102, 1.794, -4.685], [0.0, 1.793, -2.781], [-10.871, -0.897, -2.781], [-12.424, 1.793, -2.781], [-7.765, -0.897, -2.781], [-9.318, 1.793, -2.781], [-4.659, 4.483, -2.781], [-6.212, 1.793, -2.781], [-1.553, 4.483, -2.781], [-3.106, 1.793, -2.781], [-12.424, 0.0, -2.193], [-9.318, 0.0, -2.193], [-10.871, 2.69, -2.193], [-6.212, 0.0, -2.193], [-7.765, 2.69, -2.193], [-3.106, 0.0, -2.193], [-4.659, 2.69, -2.193], [0.0, 0.0, -2.193], [-1.553, 2.69, -2.193], [-12.424, 0.0, -0.294], [-9.318, 0.0, -0.294], [-10.871, 2.69, -0.294], [-6.212, 0.0, -0.294], [-7.765, 2.69, -0.294], [-3.106, 0.0, -0.294], [-4.659, 2.69, -0.294], [0.0, 0.0, -0.294], [-1.553, 2.69, -0.294], [0.0, 1.793, 0.294], [-10.871, -0.897, 0.294], [-12.424, 1.793, 0.294], [-7.765, -0.897, 0.294], [-9.318, 1.793, 0.294], [-4.659, 4.483, 0.294], [-6.212, 1.793, 0.294], [-1.553, 4.483, 0.294], [-3.106, 1.793, 0.294], [0.0, 1.793, 2.193], [-10.871, -0.897, 2.193], [-12.424, 1.793, 2.193], [-7.765, -0.897, 2.193], [-9.318, 1.793, 2.193], [-4.659, 4.483, 2.193], [-6.212, 1.793, 2.193], [-1.553, 4.483, 2.193], [-3.106, 1.793, 2.193], [-12.424, 0.0, 2.781], [-9.318, 0.0, 2.781], [-10.871, 2.69, 2.781], [-6.212, 0.0, 2.781], [-7.765, 2.69, 2.781], [-3.106, 0.0, 2.781], [-4.659, 2.69, 2.781], [0.0, 0.0, 2.781], [-1.553, 2.69, 2.781], [-12.421, -0.0, 4.682], [-9.316, -0.006, 4.685], [-10.863, 2.689, 4.688], [-6.217, 0.002, 4.684], [-7.764, 2.688, 4.683], [-3.106, 0.0, 4.686], [-4.657, 2.693, 4.682], [-0.0, 0.0, 4.682], [-1.554, 2.684, 4.679], [0.001, 1.796, 5.265], [-10.868, -0.895, 5.273], [-12.421, 1.795, 5.258], [-7.764, -0.902, 5.279], [-9.308, 1.782, 5.272], [-4.665, 4.487, 5.267], [-6.209, 1.797, 5.269], [-1.553, 4.474, 5.259], [-3.109, 1.795, 5.273], [-10.876, -0.895, 7.185], [0.006, 1.802, 7.169], [-6.201, 1.81, 7.165], [-3.114, 1.794, 7.184], [-1.549, 4.457, 7.155], [-4.668, -0.878, 7.165], [-9.303, 1.763, 7.177], [-7.763, -0.91, 7.187], [-12.42, 1.803, 7.154], [-12.426, 0.026, 7.754], [-4.666, 2.723, 7.766], [-10.852, 2.676, 7.728], [-0.01, 0.002, 7.722], [-3.095, -0.017, 7.734], [-6.22, 0.028, 7.762], [-1.552, 2.668, 7.771], [-9.312, -0.03, 7.788], [-7.756, 2.67, 7.781], [-12.424, 0.092, 9.68], [-4.642, 2.791, 9.68], [-10.832, 2.666, 9.614], [-3.06, -0.042, 9.618], [-0.032, 0.01, 9.598], [-6.242, 0.077, 9.651], [-7.761, 2.638, 9.681], [-9.328, -0.092, 9.722], [-1.555, 2.612, 9.703], [-12.436, 1.913, 10.218], [-4.682, -0.772, 10.272], [-3.16, 1.745, 10.189], [-1.525, 4.434, 10.242], [-10.936, -0.943, 10.221], [-13.917, -0.912, 10.287], [-9.312, 1.731, 10.259], [-7.707, -0.944, 10.274], [-6.147, 1.866, 10.376], [-4.427, 0.894, 12.03], [-12.434, -1.764, 12.015], [-6.671, -1.618, 12.248], [-9.436, 1.382, 12.468], [-1.028, 3.948, 12.402], [-10.652, 0.206, 14.749], [-5.226, -0.031, 14.396], [0.407, 0.057, 14.327], [-2.237, 2.873, 14.772], [-8.014, 2.724, 14.358], [0.551, 2.774, 14.923], [-5.073, 2.712, 14.91], [-2.361, 0.187, 14.911], [-10.769, 2.903, 14.976], [-7.884, 0.048, 14.987], [0.506, 2.808, 17.639], [-10.692, 2.849, 17.665], [-5.093, 2.798, 17.631], [-2.323, 0.14, 17.626], [-7.884, 0.093, 17.681], [-10.683, 0.156, 17.488], [-7.898, 2.784, 17.418], [-2.297, 2.829, 17.493], [0.481, 0.121, 17.415], [-5.102, 0.101, 17.405]]}}, {"contact_face": "(100)", "contact_strains_percent": [-1.1, -4.8], "area_angstrom2": 41.8, "formula": "Al45Er12N45S15", "electron_barrier_eV": 1.57, "hole_barrier_eV": 4.04, "interface_energy_J_per_m2": 0.49, "rough_electron_barrier_at_the_opposite_face_eV": 2.04, "k_mesh": [6, 4, 1], "largest_force_eV_per_angstrom": 0.106, "relaxation_settled": true, "thickest_mixed_layer_angstrom": 0.0, "contact_atoms": 27, "contact_atoms_over_3.6_angstrom_from_the_semiconductors": 18, "structure_from_the_learned_potential": {"lattice_angstrom": [[0.0, 5.38, 0.0], [-7.765, -2.69, 0.0], [-1.316, -0.836, 36.867]], "species": ["S", "S", "S", "Er", "Er", "Er", "S", "S", "S", "Er", "Er", "Er", "N", "N", "N", "N", "N", "Al", "Al", "Al", "Al", "Al", "N", "N", "N", "N", "N", "Al", "Al", "Al", "Al", "Al", "N", "N", "N", "N", "N", "Al", "Al", "Al", "Al", "Al", "N", "N", "N", "N", "N", "Al", "Al", "Al", "Al", "Al", "N", "N", "N", "N", "N", "Al", "Al", "Al", "Al", "Al", "N", "N", "N", "N", "N", "Al", "Al", "Al", "Al", "Al", "N", "N", "N", "N", "N", "Al", "Al", "Al", "Al", "Al", "N", "N", "N", "N", "N", "Al", "Al", "Al", "Al", "Al", "N", "N", "N", "N", "N", "Al", "Al", "Al", "Al", "Al", "S", "S", "S", "Er", "Er", "Er", "S", "S", "S", "Er", "Er", "Er", "S", "S", "S"], "cartesian_positions_angstrom": [[-4.651, 1.175, -15.988], [-2.064, 3.866, -15.972], [-7.239, -1.514, -15.944], [-4.651, -1.514, -16.065], [-7.239, 1.175, -16.038], [-2.065, 1.175, -16.027], [-4.648, -1.581, -13.299], [-7.254, 1.164, -13.251], [-2.05, 1.166, -13.244], [-2.109, 3.842, -12.276], [-7.19, -1.539, -12.28], [-4.653, 1.051, -12.118], [-3.124, -0.05, -10.408], [-6.194, -0.052, -10.41], [-4.66, 2.555, -10.34], [-0.019, 0.096, -10.293], [-1.537, 2.788, -10.288], [-4.659, -0.997, -9.728], [-6.265, 1.767, -9.682], [-3.054, 1.77, -9.679], [-0.016, 1.878, -9.596], [-1.539, 4.57, -9.593], [-4.658, -0.917, -7.824], [-6.226, 1.78, -7.799], [-3.092, 1.78, -7.798], [-7.763, -0.878, -7.745], [-1.555, 4.502, -7.743], [-4.66, 2.676, -7.194], [-6.194, -0.005, -7.165], [-3.124, -0.004, -7.164], [-1.561, 2.697, -7.149], [-7.757, -2.682, -7.149], [-6.205, -0.001, -5.282], [-3.113, -0.002, -5.282], [-4.659, 2.687, -5.3], [0.004, 0.0, -5.273], [-1.557, 2.69, -5.273], [0.002, 1.795, -4.674], [-4.659, -0.903, -4.674], [-6.208, 1.792, -4.674], [-1.555, 4.485, -4.674], [-3.11, 1.792, -4.675], [0.0, 1.793, -2.781], [-4.659, -0.897, -2.781], [-6.212, 1.793, -2.781], [-1.553, 4.483, -2.781], [-3.106, 1.793, -2.781], [-6.212, 0.0, -2.193], [-3.106, 0.0, -2.193], [-4.659, 2.69, -2.193], [0.0, 0.0, -2.193], [-1.553, 2.69, -2.193], [-6.212, 0.0, -0.294], [-3.106, 0.0, -0.294], [-4.659, 2.69, -0.294], [0.0, 0.0, -0.294], [-1.553, 2.69, -0.294], [0.0, 1.793, 0.294], [-4.659, -0.897, 0.294], [-6.212, 1.793, 0.294], [-1.553, 4.483, 0.294], [-3.106, 1.793, 0.294], [0.0, 1.793, 2.193], [-4.659, -0.897, 2.193], [-6.212, 1.793, 2.193], [-1.553, 4.483, 2.193], [-3.106, 1.793, 2.193], [-6.212, 0.0, 2.781], [-3.106, 0.0, 2.781], [-4.659, 2.69, 2.781], [0.0, 0.0, 2.781], [-1.553, 2.69, 2.781], [-6.215, -0.006, 4.716], [-3.102, -0.006, 4.714], [-4.659, 2.699, 4.715], [-0.009, 0.001, 4.685], [-1.545, 2.692, 4.686], [-0.014, 1.782, 5.26], [-4.657, -0.885, 5.264], [-6.229, 1.8, 5.23], [-1.54, 4.472, 5.261], [-3.09, 1.799, 5.231], [-3.08, 1.806, 7.139], [-6.236, 1.804, 7.139], [-4.655, -0.868, 7.269], [-0.031, 1.769, 7.196], [-1.523, 4.462, 7.199], [-4.658, 2.645, 7.623], [-6.282, 0.032, 7.671], [-3.033, 0.04, 7.681], [-7.756, 2.678, 7.784], [-1.561, 2.681, 7.784], [-4.663, 2.691, 9.524], [-6.245, 0.017, 9.608], [-3.078, 0.034, 9.628], [-1.583, 2.646, 9.754], [-7.732, 2.638, 9.762], [-4.659, -0.88, 9.624], [-6.119, 1.767, 10.233], [-7.747, -0.923, 10.271], [-1.578, 4.463, 10.286], [-3.2, 1.8, 10.255], [-4.666, 1.593, 12.209], [-2.031, 4.34, 12.488], [-7.354, -0.931, 12.484], [-5.985, 3.022, 14.257], [-3.36, 0.338, 14.319], [-0.795, 3.036, 14.486], [-3.434, 3.024, 15.263], [-5.93, 0.342, 15.262], [-0.779, 0.343, 15.346], [-5.966, 0.339, 18.082], [-3.384, 3.026, 18.095], [-0.791, 0.338, 18.129], [-3.379, 0.337, 17.999], [-0.794, 3.029, 17.973], [-5.97, 3.03, 17.981]]}, "structure_relaxed_in_r2scan": {"lattice_angstrom": [[0.0, 5.38, 0.0], [-7.765, -2.69, 0.0], [-1.594, -1.13, 36.267]], "species": ["S", "S", "S", "Er", "Er", "Er", "S", "S", "S", "Er", "Er", "Er", "N", "N", "N", "N", "N", "Al", "Al", "Al", "Al", "Al", "N", "N", "N", "N", "N", "Al", "Al", "Al", "Al", "Al", "N", "N", "N", "N", "N", "Al", "Al", "Al", "Al", "Al", "N", "N", "N", "N", "N", "Al", "Al", "Al", "Al", "Al", "N", "N", "N", "N", "N", "Al", "Al", "Al", "Al", "Al", "N", "N", "N", "N", "N", "Al", "Al", "Al", "Al", "Al", "N", "N", "N", "N", "N", "Al", "Al", "Al", "Al", "Al", "N", "N", "N", "N", "N", "Al", "Al", "Al", "Al", "Al", "N", "N", "N", "N", "N", "Al", "Al", "Al", "Al", "Al", "S", "S", "S", "Er", "Er", "Er", "S", "S", "S", "Er", "Er", "Er", "S", "S", "S"], "cartesian_positions_angstrom": [[-4.662, 1.15, -15.675], [-2.075, 3.842, -15.644], [-7.251, -1.536, -15.634], [-4.662, -1.539, -15.91], [-7.251, 1.155, -15.878], [-2.075, 1.152, -15.863], [-4.66, -1.598, -13.154], [-7.25, 1.145, -13.116], [-2.075, 1.144, -13.109], [-2.103, 3.802, -12.291], [-7.219, -1.578, -12.295], [-4.661, 1.034, -12.096], [-3.13, -0.048, -10.353], [-6.188, -0.047, -10.353], [-4.659, 2.547, -10.276], [-0.006, 0.104, -10.258], [-1.547, 2.794, -10.257], [-4.66, -1.002, -9.726], [-6.262, 1.77, -9.678], [-3.056, 1.769, -9.679], [-0.012, 1.883, -9.608], [-1.541, 4.573, -9.608], [-4.659, -0.918, -7.794], [-6.229, 1.78, -7.769], [-3.089, 1.78, -7.769], [-7.765, -0.874, -7.731], [-1.553, 4.505, -7.731], [-4.659, 2.674, -7.202], [-6.196, -0.005, -7.172], [-3.122, -0.005, -7.172], [-1.559, 2.702, -7.16], [-7.759, -2.678, -7.16], [-6.206, -0.001, -5.271], [-3.112, -0.001, -5.271], [-4.659, 2.686, -5.287], [0.003, 0.003, -5.264], [-1.556, 2.692, -5.264], [0.002, 1.797, -4.681], [-4.659, -0.903, -4.682], [-6.208, 1.792, -4.683], [-1.555, 4.487, -4.681], [-3.11, 1.792, -4.683], [0.0, 1.793, -2.781], [-4.659, -0.897, -2.781], [-6.212, 1.793, -2.781], [-1.553, 4.483, -2.781], [-3.106, 1.793, -2.781], [-6.212, 0.0, -2.193], [-3.106, 0.0, -2.193], [-4.659, 2.69, -2.193], [0.0, 0.0, -2.193], [-1.553, 2.69, -2.193], [-6.212, 0.0, -0.294], [-3.106, 0.0, -0.294], [-4.659, 2.69, -0.294], [0.0, 0.0, -0.294], [-1.553, 2.69, -0.294], [0.0, 1.793, 0.294], [-4.659, -0.897, 0.294], [-6.212, 1.793, 0.294], [-1.553, 4.483, 0.294], [-3.106, 1.793, 0.294], [0.0, 1.793, 2.193], [-4.659, -0.897, 2.193], [-6.212, 1.793, 2.193], [-1.553, 4.483, 2.193], [-3.106, 1.793, 2.193], [-6.212, 0.0, 2.781], [-3.106, 0.0, 2.781], [-4.659, 2.69, 2.781], [0.0, 0.0, 2.781], [-1.553, 2.69, 2.781], [-6.215, 0.002, 4.686], [-3.1, 0.003, 4.684], [-4.658, 2.693, 4.68], [0.001, -0.004, 4.684], [-1.551, 2.688, 4.682], [-0.003, 1.786, 5.272], [-4.656, -0.891, 5.261], [-6.208, 1.798, 5.272], [-1.549, 4.477, 5.275], [-3.106, 1.799, 5.268], [-3.114, 1.81, 7.169], [-6.197, 1.802, 7.18], [-4.652, -0.874, 7.153], [-0.004, 1.77, 7.179], [-1.55, 4.466, 7.183], [-4.652, 2.732, 7.758], [-6.215, -0.004, 7.729], [-3.098, 0.018, 7.742], [-7.762, 2.662, 7.774], [-1.554, 2.666, 7.778], [-4.66, 2.814, 9.676], [-6.242, -0.003, 9.614], [-3.072, 0.051, 9.627], [-1.551, 2.624, 9.69], [-7.752, 2.605, 9.699], [-4.641, -0.752, 10.264], [-6.141, 1.772, 10.218], [-7.745, -0.963, 10.25], [-1.59, 4.434, 10.25], [-3.168, 1.829, 10.323], [-4.718, 0.976, 12.036], [-2.381, 3.882, 12.313], [-7.436, -1.353, 12.443], [-6.296, 2.754, 14.619], [-3.642, -0.067, 14.309], [-1.047, 2.674, 14.357], [-3.664, 2.647, 15.045], [-6.217, 0.068, 15.107], [-1.126, -0.008, 15.136], [-6.256, 0.036, 17.836], [-3.668, 2.705, 17.834], [-1.083, 0.016, 17.857], [-3.667, 0.015, 17.627], [-1.081, 2.707, 17.597], [-6.256, 2.724, 17.564]]}}], "notes_on_the_results": {"notes": ["the search could add or remove atoms at the chemical potentials given, as if from a reservoir, and the interface energy includes what that gained; had the two crystals been their only source, with pure elements left over, the same cells would give 2.01 J/m², or less if those elements reacted in turn"]}, "run_times": ["structure search with the learned potential PET-MAD, 4 runs (95 to 207 atoms): 457 to 841 s each on 16 vCPUs (AMD EPYC, Intel Xeon).", "r²SCAN relaxation in our DFT code, 2 runs (117 to 207 atoms): 748 to 2,454 s each on 16 vCPUs (Intel Xeon).", "r²SCAN single point in our DFT code (207 atoms): 852 s on 16 vCPUs (Intel Xeon).", "r²SCAN single point in our DFT code (117 atoms): 151 s on 16 vCPUs (Intel Xeon)."]}